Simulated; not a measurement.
{"subject": "Diffusion of one V adatom on bare NiSi(010), in the setting Pnma, whose b is the shortest axis", "series": ["Adatoms on bare NiSi(010), in the setting Pnma, whose b is the shortest axis, in which the adatom changes", "V adatoms on bare faces of compounds and semiconductors, in which the substrate changes"], "substrate": "The cell has Ni₄₀Si₄₀ and one adatom, in 10.18 × 11.09 Å at 90°, and is 22.1 Å high. The slab was cut from the bulk crystal, with 5 atomic layers. The lowest 2 are held at the bulk's places. Its lattice constants are r²SCAN+rVV10's. This five-layer slab takes a (1×2) distortion of up to 0.5 Å, which is calculated and not a measured one, and an adsorbate can change it. So a structure in which the slab's atoms have moved far can count some of that gain as binding. The clean slab was relaxed in each semilocal method, also from one random shake, which found nothing lower by over 0.02 eV.", "method": {"r²SCAN+rVV10": "Plane-wave PAW in the DFT code, with a cutoff of 510 eV (the middle of a smooth one), 3 × 3 k-points centred on Γ, Gaussian smearing of 0.15 eV extrapolated to zero, and a dipole correction. Spin is collinear, with a free moment. Each site and saddle is converged to 0.03 eV/Å on DFT's own forces, and each saddle's DFT curvature along its path is negative or nearly zero, unless a doubt says otherwise. Forces had an SCF tolerance of 1e-6 eV an atom, which is looser than the default. Each energy had the default, and the program's search for lower electronic states.", "rev-vdW-DF2": "Converged in the same way in the same cell, with a cutoff of 420 eV. Its points began at r²SCAN+rVV10's, and it had no search of its own for other sites or paths.", "RPBE": "Converged in the same way in the same cell, with a cutoff of 420 eV. Its points began at r²SCAN+rVV10's, and it had no search of its own for other sites or paths.", "search": "The learned potential PET-OMat-S v1.0.0, corrected to this case's 64 r²SCAN+rVV10 points, proposed the structures. From 25 unlike places it found 4 sites and traced 7 paths between sites. Exchange with the surface's atoms isn't covered. Every energy here is DFT's, but which sites a saddle joins, and the stability of each point in other directions, rest on that corrected potential.", "left_out": "The energies have no zero-point or thermal part, and no spin–orbit coupling. The cell is neutral, and the surface has no defects but those named."}, "known_errors": ["Against 87 measured barriers on flat faces, mostly of metals, r²SCAN+rVV10's median error is 26% (0.08 eV), more often too high than too low, which misses our mark of 20%. Between cases that share an adatom or a substrate and differ by over 0.1 eV, it has the right order in 169 of 186 pairs, with a mean error of 47% of the mean difference. The measurements have errors too, and those of different laboratories sometimes differ severalfold. Only 9 of them aren't on metals (Ge(001), Si(001), TiO2(110), graphene), and there the median error is 31% (0.09 eV), or 26% in PBEsol.", "Against 26 measured adsorption energies of metal atoms, nearly all on metals, r²SCAN+rVV10's median error is 26% (0.53 eV; always guessing the measured median gives 15%), and it binds too strongly in 21. That misses our mark of 10%.", "A harder search from other starts, begun on another potential, was made for 19 random cases of this sort (4 slower ones, on the less symmetric faces above all, had not ended, and may do worse). It changed 1 of 18 barriers by over 0.03 eV (+0.12 eV), and 3 more had a value in only one of the searches. Rearranged structures are only met by chance, and it met one over 0.1 eV below the usual search's lowest in 4 of those cases. In one its lowest site was 0.1 eV (3%) lower.", "Thicker or wider slabs of this sort weren't tried with an adatom."], "meanings": "An adsorption energy is from the clean slab and the free atom, and is negative where the atom binds. A barrier for hopping is the highest saddle on the lowest route that was found from the adatom's lowest site to a copy of it, less that site's energy. A structure counts as rearranged, and not as a site, if an atom of the slab has left its place, or if the adatom lies over 2 Å below where it would touch the slab from above (by covalent radii).", "doubts": ["Some of these results are doubtful; see the notes after them."], "energies_eV": {"barrier for hopping, in the easiest direction": {"r²SCAN+rVV10": 1.354, "rev-vdW-DF2": 1.438, "RPBE": 1.308}, "barrier for hopping, in any other direction": {"r²SCAN+rVV10": 1.881, "rev-vdW-DF2": 1.968, "RPBE": 1.909}, "adsorption energy": {"r²SCAN+rVV10": -4.986, "rev-vdW-DF2": -5.228, "RPBE": -4.667}, "adsorption energy in the rearranged structure": {"r²SCAN+rVV10": -5.157}}, "agreement_between_methods": ["The barrier for hopping spans 0.130 eV among these 3 methods, or 10% of their mean size.", "The adsorption energy spans 0.561 eV among these 3 methods, or 11% of their mean size.", "They agree on the sign of each energy that more than one of them gives."], "rates_per_second": {"about": "At 25, 100, 250 and 400 °C, for crossing one copy of that saddle from the site that its barrier counts from, by transition-state theory with no tunnelling or recrossing. Every method takes r²SCAN+rVV10's prefactors, which treat the adatom alone, on a held slab, as a quantum harmonic oscillator. The prefactors haven't been checked against measurements, and an error of 0.1 eV in a barrier changes a rate 49-fold at 25 °C and 5.6-fold at 400 °C.", "hopping, in the easiest direction": {"prefactor": "6.9e12, 6.8e12, 6.7e12, 6.7e12 (from vibrations of 5.6, 6.1 and 6.8 THz at the site, and 5.1 and 6.8 THz across the saddle)", "r²SCAN+rVV10": "9.0e-11, 3.5e-6, 6.1e-1, 4.9e2", "rev-vdW-DF2": "3.4e-12, 2.6e-7, 9.5e-2, 1.1e2", "RPBE": "5.4e-10, 1.5e-5, 1.7e0, 1.1e3", "fastest_over_slowest": "1.6e2, 57, 18, 9.4"}, "hopping, in any other direction": {"prefactor": "9.7e12, 9.5e12, 9.3e12, 9.2e12 (from vibrations of 5.6, 6.1 and 6.8 THz at the site, and 4.0 and 6.3 THz across the saddle)", "r²SCAN+rVV10": "1.6e-19, 3.7e-13, 7.1e-6, 7.6e-2", "rev-vdW-DF2": "5.3e-21, 2.5e-14, 1.0e-6, 1.7e-2", "RPBE": "5.2e-20, 1.6e-13, 3.8e-6, 4.7e-2", "fastest_over_slowest": "30, 15, 6.9, 4.5"}}, "routes_in_r²SCAN+rVV10": {"barrier for hopping, in the easiest direction": "On the corrected potential the route has 2 moves, of 3.2 and 3.2 Å, and advances by (5.1, 0.0) Å.", "barrier for hopping, in any other direction": "On the corrected potential the route has 6 moves, of 3.3, 2.0, 3.2, 2.0, 3.3 and 3.2 Å, and advances by (5.1, -11.1) Å."}, "sites_and_saddles_in_r²SCAN+rVV10": {"lowest site": {"nearest_neighbours_A": "2 Si at 2.43, 1 Ni at 2.49, 1 Si at 2.50, 1 Ni at 2.69, 1 Si at 2.72, 1 Ni at 2.81", "height_over_the_clean_slab's_outermost_atom_A": 0.78, "most_displaced_atom_of_the_slab": "Ni, by 1.10 Å, with its neighbours 1 Si at 2.21, 1 Si at 2.26, 1 Si at 2.28, 1 Si at 2.41, 1 V at 2.49, 1 Ni at 2.54, 1 Ni at 2.58 Å", "adatom's_Bader_charge_e": 0.94, "adatom's_Hirshfeld_moment_muB": 2.23, "cell's_moment_muB": 2.67, "change_in_the_work_function_eV": -0.17, "atoms_around_the_adatom_A": "V 0.00 0.00 0.00; Si -2.32 -0.33 -0.64; Si 0.34 2.33 -0.60; Ni 1.12 -2.14 -0.62; Si -0.30 -1.07 -2.24; Ni 1.22 0.70 -2.29; Si 2.60 -0.43 -0.68; Ni -1.28 1.23 -2.18; Ni -1.37 -2.58 -0.83; Ni -1.42 3.74 -0.80"}, "saddle of the hop in the easiest direction": {"energy_over_the_lowest_site_eV": 1.354, "nearest_neighbours_A": "1 Si at 2.37, 1 Si at 2.41, 1 Ni at 2.90", "height_over_the_clean_slab's_outermost_atom_A": 1.47, "most_displaced_atom_of_the_slab": "Si, by 0.90 Å, with its neighbours 1 Ni at 2.25, 1 Ni at 2.31, 1 V at 2.37, 1 Si at 2.41, 1 Ni at 2.42 Å", "adatom's_Bader_charge_e": 0.75, "adatom's_Hirshfeld_moment_muB": 3.01, "cell's_moment_muB": 3.17, "change_in_the_work_function_eV": -0.56, "adatom's_rough_share_of_the_motion_along_the_path": 0.95, "atoms_around_the_adatom_A": "V 0.00 0.00 0.00; Si 1.33 1.40 -1.37; Si -1.42 -1.39 -1.37; Ni -0.38 0.27 -2.86; Ni -0.49 2.71 -1.45; Si 0.47 -1.94 -2.92; Ni 2.14 -0.32 -2.87; Ni 2.00 -2.79 -1.51; Ni -0.50 -3.60 -1.57; Si -1.99 1.89 -2.92; Ni -2.95 -0.33 -2.89"}, "saddle of the hop in another direction": {"energy_over_the_lowest_site_eV": 1.881, "nearest_neighbours_A": "1 Ni at 2.31, 1 Si at 2.41", "height_over_the_clean_slab's_outermost_atom_A": 1.92, "most_displaced_atom_of_the_slab": "Si, by 0.86 Å", "adatom's_Bader_charge_e": 0.75, "adatom's_Hirshfeld_moment_muB": 3.07, "cell's_moment_muB": 3.24, "change_in_the_work_function_eV": -0.92, "adatom's_rough_share_of_the_motion_along_the_path": 0.95, "atoms_around_the_adatom_A": "V 0.00 0.00 0.00; Ni 0.47 -0.95 -2.06; Si -0.49 1.56 -1.78; Ni -2.07 -0.10 -1.90; Ni 2.89 -0.11 -1.95; Si 1.37 0.79 -3.36; Si 2.26 -2.37 -1.95; Si -0.29 -3.44 -1.96; Si -1.16 -1.09 -3.64; Si -2.86 -2.32 -1.93"}, "rearranged structure": {"energy_over_the_lowest_site_eV": -0.171, "nearest_neighbours_A": "1 Ni at 2.52, 1 Si at 2.54, 1 Ni at 2.56, 1 Si at 2.56, 1 Ni at 2.63, 1 Si at 2.75, 1 Si at 2.77, 1 Ni at 2.79", "height_over_the_clean_slab's_outermost_atom_A": 0.38, "most_displaced_atom_of_the_slab": "Ni, by 1.46 Å, with its neighbours 1 Si at 2.24, 1 Si at 2.26, 1 Si at 2.33, 1 Si at 2.34, 1 Si at 2.37, 1 Ni at 2.52, 1 Ni at 2.57, 1 Ni at 2.72 Å", "adatom's_Bader_charge_e": 1.02, "adatom's_Hirshfeld_moment_muB": 2.29, "cell's_moment_muB": 2.65, "change_in_the_work_function_eV": -0.05, "atoms_around_the_adatom_A": "V 0.00 0.00 0.00; Ni 1.11 -0.31 -2.24; Si 0.86 2.39 0.17; Ni 0.96 -2.31 -0.53; Si -2.46 -0.65 -0.29; Ni -1.48 0.41 -2.13; Si -0.62 -1.72 -2.05; Si 2.62 -0.81 -0.38; Ni -1.41 2.36 -0.48; Ni -1.58 -2.86 -0.46; Si 1.82 1.83 -2.06; Si 0.09 1.01 -3.75; Ni 3.28 2.35 -0.43; Si -3.14 1.90 -1.97; Ni 3.59 0.39 -2.10"}}, "clean_surface": {"work_function_eV": {"r²SCAN+rVV10": 4.83, "rev-vdW-DF2": 4.97, "RPBE": 4.65}, "top_layer's_d_band_centre_from_the_Fermi_level_eV": {"r²SCAN+rVV10": {"Ni": -1.93}}}, "free_atom": {"moment_muB": {"r²SCAN+rVV10": 5.0, "rev-vdW-DF2": 5.0, "RPBE": 5.0}, "has_fractional_occupations_in": ["rev-vdW-DF2"], "note": "Each is that method's lowest state, while the real atom has 3 unpaired electrons (by ASE's table)."}, "notes_on_the_results": {"doubts": ["The search met a structure in which the atom has gone beneath the surface, or displaced or reacted with its atoms, and which is 0.17 eV lower in r²SCAN+rVV10. So any barriers are those of a metastable adatom, and the barrier to that structure, which wasn't calculated, may be lower.", "At the lowest site an atom far from the adatom has moved by 0.7 Å, so its energy probably depends on the cell's size.", "At the saddle of the hop in the easiest direction an atom far from the adatom has moved by 0.9 Å, so its energy probably depends on the cell's size.", "At the saddle of the hop in another direction an atom far from the adatom has moved by 0.8 Å, so its energy probably depends on the cell's size.", "The methods give the adatom unlike spins at its lowest site, with 2.2 μB in r²SCAN+rVV10, 1.2 μB in rev-vdW-DF2 and 1.8 μB in RPBE."]}, "run_times": ["r²SCAN+rVV10 relaxation of a clean slab (80 atoms): 416 s on 16 vCPUs (AMD EPYC).", "search for sites and paths on the learned potential PET-OMat-S v1.0.0 (81 atoms): 1,061 s on 8 vCPUs (AMD EPYC).", "r²SCAN+rVV10 single points that steer the search in the DFT code, 14 runs (81 atoms): 12 to 29 s each on one H100.", "search for sites and paths on the learned potential PET-OMat-S v1.0.0, corrected to the DFT points so far, 5 runs (81 atoms): 171 to 469 s each on 8 vCPUs (AMD EPYC, Intel Xeon).", "r²SCAN+rVV10 points that settle a minimum, and its search for lower states, in the DFT code, 5 runs (81 atoms): 39 to 65 s each on one H100.", "r²SCAN+rVV10 points that settle a saddle, and its search for lower states, in the DFT code, 4 runs (81 atoms): 53 to 135 s each on one H100.", "r²SCAN+rVV10 single point of a clean slab, with the search for lower states, in the DFT code (80 atoms): 361 s on 16 vCPUs (AMD EPYC).", "r²SCAN+rVV10 states of a free atom in the DFT code (1 atoms): 96 s on 8 vCPUs (AMD EPYC).", "r²SCAN+rVV10 single points for the adatom's vibrations in the DFT code, 3 runs (81 atoms): 38 to 48 s each on one H100.", "rev-vdW-DF2 relaxation of a clean slab, 2 runs (80 atoms): 69 to 359 s each on 16 vCPUs (AMD EPYC).", "rev-vdW-DF2 single point of a clean slab, with the search for lower states, in the DFT code (80 atoms): 268 s on 16 vCPUs (AMD EPYC).", "rev-vdW-DF2 states of a free atom in the DFT code (1 atoms): 48 s on 8 vCPUs (AMD EPYC).", "rev-vdW-DF2 points that settle a saddle, and its search for lower states, in the DFT code, 2 runs (81 atoms): 41 to 44 s each on one H100.", "rev-vdW-DF2 points that settle a minimum, and its search for lower states, in the DFT code, 2 runs (81 atoms): 44 to 61 s each on one H100.", "RPBE relaxation of a clean slab, 2 runs (80 atoms): 72 to 284 s each on 16 vCPUs (AMD EPYC).", "RPBE single point of a clean slab, with the search for lower states, in the DFT code (80 atoms): 242 s on 16 vCPUs (AMD EPYC).", "RPBE states of a free atom in the DFT code (1 atoms): 31 s on 8 vCPUs (AMD EPYC).", "RPBE points that settle a saddle, and its search for lower states, in the DFT code, 2 runs (81 atoms): 34 to 46 s each on one H100.", "RPBE points that settle a minimum, and its search for lower states, in the DFT code, 2 runs (81 atoms): 35 to 37 s each on one H100."]}